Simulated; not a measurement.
{"formula": "Rb2AgMgCl5", "space_group": "Cmc2_1", "property": "relaxed structure and formation energy", "method": {"name": "r²SCAN+rVV10", "program": "dft"}, "notes": ["A learned potential took the relaxation's first steps, and DFT finished it. No distortion of lower symmetry was looked for, except any that an order of spins or orbitals brings, so the crystal may be unstable against one.", "The hull is built from a list of measured and predicted phases of these elements, in the same method. Most of those were relaxed by a learned potential and then loosely by DFT, which in a few left the potential's cell as it was.", "In our tests the cohesive energies of 22 transition metals missed by 0.4 eV per atom on average, and a compound carries its elements' errors in proportion.", "A label such as Rb1 counts that element's sites, in the structure's order.", "The formation energy is relative to bcc Rb, fcc Ag, hcp Mg and Cl₂ molecules.", "Our list of phases has no other structure of this formula, so none was compared.", "r²SCAN+rVV10 puts Cu's and Ag's filled d levels too high, so such a compound's gap is typically 1 to 2 eV too narrow, and can close."], "values": {"formation_energy_eV_per_atom": -1.899, "energy_above_hull_meV_per_atom": 47, "cohesive_energy_eV_per_atom": 3.37, "band_gap_eV": 3.39, "gap_is_direct": true, "least_direct_gap_eV": 3.39, "density_g_per_cm3": 3.3, "volume_Å3_per_atom": 26.85, "magnetic_order": "none", "dimensions_of_bonding": 3, "is_polar": true, "nearest_neighbours_Å": {"Ag–Cl": 2.43, "Mg–Cl": 2.44, "Rb–Cl": 3.16}, "neighbours": {"Rb1": "8 Cl at 3.17 to 3.93 Å", "Rb2": "8 Cl at 3.16 to 3.48 Å", "Ag": "4 Cl (1 at 2.43, 2 at 2.55 and 1 at 2.94 Å) [AgCl₄, with angles of 84, 96, 102 and 129°]", "Mg": "6 Cl at 2.44 to 2.63 Å [MgCl₆ octahedron, angles 81 to 100°]", "Cl1": "1 Mg at 2.52 Å, 2 Ag at 2.55 Å and 2 Rb at 3.48 and 3.93 Å", "Cl2": "2 Mg at 2.58 Å (100° apart) and 3 Rb (1 at 3.21 and 2 at 3.28 Å)", "Cl3": "2 Mg at 2.63 Å (98° apart), 1 Ag at 2.94 Å and 3 Rb (1 at 3.32 and 2 at 3.60 Å)", "Cl4": "1 Mg at 2.44 Å and 4 Rb (2 at 3.25 and 2 at 3.29 Å)", "Cl5": "1 Ag at 2.43 Å and 4 Rb (2 at 3.16 and 2 at 3.17 Å)"}, "shortest_distances_of_other_pairs_Å": {"Ag–Mg": 3.83, "Rb–Rb": 3.96, "Ag–Ag": 3.96, "Mg–Mg": 3.96}, "lowest_mixture_of_other_formulas": [{"formula": "Rb2MgCl4", "space_group": "I4/mmm", "share_of_atoms": 0.778, "formation_energy_eV_per_atom": -2.31, "structure_is_from": "the Materials Project"}, {"formula": "AgCl", "space_group": "Fm-3m", "share_of_atoms": 0.222, "formation_energy_eV_per_atom": -0.673, "structure_is_from": "the Materials Project"}], "energy_above_that_mixture_meV_per_atom": 47}, "structure": {"cell": {"a": 3.959, "b": 18.563, "c": 13.149}, "sites": [["Rb", "4a", 0, 0.1125, 0], ["Rb", "4a", 0, 0.1372, 0.3826], ["Ag", "4a", 0, 0.4592, 0.2437], ["Mg", "4a", 0, 0.2098, 0.6718], ["Cl", "4a", 0, 0.0769, 0.633], ["Cl", "4a", 0, 0.2822, 0.0461], ["Cl", "4a", 0, 0.3065, 0.3018], ["Cl", "4a", 0, 0.3408, 0.6887], ["Cl", "4a", 0, 0.4934, 0.9157]], "relaxed_in": "r²SCAN+rVV10", "before_relaxation": {"source": "a calculated one from the Alexandria database", "space_group": "Cmc2_1", "cell": {"a": 4.06, "b": 19.505, "c": 13.422}, "sites": [["Rb", "4a", 0, 0.1151, 0], ["Rb", "4a", 0, 0.1324, 0.3819], ["Ag", "4a", 0, 0.4434, 0.249], ["Mg", "4a", 0, 0.2141, 0.6691], ["Cl", "4a", 0, 0.0866, 0.6383], ["Cl", "4a", 0, 0.2805, 0.044], ["Cl", "4a", 0, 0.2993, 0.2974], ["Cl", "4a", 0, 0.3389, 0.6864], ["Cl", "4a", 0, 0.4985, 0.9114]]}}, "notes_on_the_results": {"notes": ["Through its 4 Cl, Ag shares edges with 2 Mg, and corners with 2 Ag (Ag–Cl–Ag 102°). Through its 6 Cl, Mg shares edges with 2 Ag and 2 Mg. That count leaves out Rb.", "No moments survive from a start with parallel spins.", "The band gap is direct, at Γ."], "on_the_method": {"known_error": "On compounds with a large volume per atom in our tests, it missed measured formation enthalpies by 0.06 eV per atom and volumes by 1.7% on average. Its competing phases and elements may have used any of our builds. Put on one zero, their energies agreed within 0.13 meV per atom in nine of ten, but about one magnetic run in fifty ended in another state."}}, "run_times": {"relaxation_and_ground_state": ["The learned potential PET-MAD, first guess at the structure, which DFT may not use (18 atoms): 12 s on 4 vCPUs (AMD EPYC).", "r²SCAN+rVV10 single point (18 atoms, 20 k-points, spin-polarised): 44 s on 4 vCPUs (Intel Xeon).", "r²SCAN+rVV10 single point (18 atoms, 80 k-points): 7 s on 16 vCPUs (AMD EPYC).", "r²SCAN+rVV10 relaxation (18 atoms, 20 k-points, 7 steps): 16 s on 16 vCPUs (Intel Xeon).", "r²SCAN+rVV10 single point with band energies (18 atoms, 20 k-points, bands at 48 k-points): 18 s on 16 vCPUs (Intel Xeon).", "r²SCAN+rVV10 single point with band energies (18 atoms, 20 k-points, bands at 4 k-points): 25 s on 4 vCPUs (Intel Xeon).", "Together these used 16 vCPU-minutes."]}}